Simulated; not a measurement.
{"formula": "Sr2NiSb2", "space_group": "C2/m", "property": "Mössbauer parameters", "of": {"nucleus": "121Sb"}, "method": {"name": "r²SCAN+rVV10", "program": "dft", "known_error": "In our tests its isomer shifts missed 16 measured ones by 0.5 mm/s on average, and its quadrupole couplings missed 83 measured ones of various elements, three of them Sb's, by 10% in the median."}, "notes": ["The parameters are for atoms at rest. Velocities are for the γ ray of 37.13 keV. The coupling is eQVzz, for the ground level's tabulated quadrupole moment Q of −543 mb (Stone, IAEA, INDC(NDS)-0833, 2021). A site's number counts its element's sites in the structure's order.", "The isomer shift is against InSb, from the density at the nucleus by a straight line that is fitted to the measured shifts of 16 sites. In our tests that line put InSb itself at +0.47 mm/s, and not at zero. How well it ranks similar crystals hasn't been tested.", "Spin–orbit coupling is left out, which can move the gradients at and beside Sb. In our tests it moved some heavy elements' by next to nothing, and Bi's in Bi₂Se₃ by over half."], "structure": {"cell": {"a": 12.069, "b": 4.307, "c": 11.783, "beta": 109.97}, "sites": [["Sr", "4i", 0.0839, 0, 0.3975], ["Sr", "4i", 0.3115, 0, 0.8645], ["Ni", "4i", 0.425, 0, 0.1866], ["Sb", "4i", 0.0488, 0, 0.9017], ["Sb", "4i", 0.3448, 0, 0.3531]], "relaxed_in": "r²SCAN+rVV10", "starting_structure": "a calculated one from the Alexandria database"}, "values": {"sites": {"Sb1": {"isomer_shift_mm_per_s": 1.09, "quadrupole_coupling_mm_per_s": -12.22, "Vzz_1e21_V_per_m2": 27.9, "asymmetry": 0.05, "Vzz_axis": "at 62° to its shortest bond (to Ni)"}, "Sb2": {"isomer_shift_mm_per_s": 1.08, "quadrupole_coupling_mm_per_s": -5.45, "Vzz_1e21_V_per_m2": 12.4, "asymmetry": 0.17, "Vzz_axis": "along b"}}, "mean_isomer_shift_mm_per_s": 1.09}, "ground_state": {"method": "r²SCAN+rVV10", "program": "dft", "energy_above_hull_meV_per_atom": 76, "magnetic_order": "none"}, "notes_on_the_results": {"notes": ["By Löwdin's projections, Sb1's valence shell holds 1.50 s and 3.72 p electrons, of which the p orbital along the axis of Vzz holds 1.03 electrons, and the two across it 1.34 each on average; Sb2's valence shell holds 1.50 s and 3.92 p electrons, of which the p orbital along the axis of Vzz holds 1.23 electrons, and the two across it 1.34 each on average. These counts move charge from anions to cations, so they compare only between sites with like neighbours, and to about 0.03 electron. In our tests such counts followed large changes of a gradient, but not always those of about 10%. In a few test crystals an s electron was worth about −19 mm/s of shift, and a p electron +1."]}, "run_times": {"this_property": ["r²SCAN+rVV10 single point with electric field gradients, 2 runs (10 atoms): 27 s (675 k-points) and 50 s (1,440 k-points) on 16 vCPUs (AMD EPYC).", "r²SCAN+rVV10 single point (10 atoms, 288 k-points): 26 s on 16 vCPUs (AMD EPYC).", "Together these used 27 vCPU-minutes."]}}